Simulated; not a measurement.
{"formula": "Li2SrPbCl6", "space_group": "R3", "property": "Bader charges", "method": {"name": "r²SCAN+rVV10, with Bader's analysis of the density", "program": "our DFT code", "known_error": "In our tests on over 100 crystals, our DFT code's and VASP's mean charges of an element differed by 0.01 e in the median, and by about 0.3 e at most, in perchlorates, where our DFT code's match a calculation with all the electrons."}, "notes": ["A Bader charge is not an oxidation state: in a salt it's usually smaller, and in an alloy it also counts how the atoms share the space.", "Our own script averages the atoms' charges, and gives any maximum of the density on a bond between two like atoms of a non-metal or metalloid to those atoms.", "The values leave out spin–orbit coupling.", "The remaining notes are on the crystal's structure and ground state.", "Without spin–orbit coupling, the gap in r²SCAN+rVV10 of a halide of Tl or Pb is typically about 10% too narrow.", "With spin–orbit coupling a gap in r²SCAN+rVV10 is usually too narrow, so it needn't be nearer the real one than the gap without."], "structure": {"cell": {"a": 6.879, "c": 17.308}, "sites": [["Li", "3a", 0, 0, 0], ["Li", "3a", 0, 0, 0.4965], ["Sr", "3a", 0, 0, 0.2136], ["Pb", "3a", 0, 0, 0.7105], ["Cl", "9b", 0.0059, 0.5966, 0.7574], ["Cl", "9b", 0.0086, 0.4081, 0.2587]], "relaxed_in": "r²SCAN+rVV10", "starting_structure": "a calculated one from the Alexandria database"}, "values": {"mean_charges_e": {"Li": 0.91, "Sr": 1.65, "Pb": 1.35, "Cl": -0.8}, "mean_basin_volumes_Å3": {"Li": 3.6, "Sr": 19.8, "Pb": 25.0, "Cl": 30.8}}, "ground_state": {"method": "r²SCAN+rVV10", "program": "our DFT code", "energy_above_hull_meV_per_atom": 47, "magnetic_order": "none"}, "run_times": {"this_property": ["Our DFT code, r²SCAN+rVV10 single point with Bader charges (10 atoms, 196 k-points): 51 s on 4 vCPUs (Intel Xeon)."]}}